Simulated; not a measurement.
{"formula": "CaZnGa", "space_group": "P-6m2", "property": "electric field gradients and quadrupole couplings", "method": {"name": "r²SCAN", "program": "dft", "known_error": "In our tests on 74 crystals, 83 quadrupole couplings of various elements lay typically 10% from the measured ones, and within 25% four times in five, though small ones can be far off."}, "notes": ["The gradients are for atoms at rest. Vzz is the tensor's principal value of largest size. A coupling is the size of eQVzz/h, for the isotope's tabulated quadrupole moment Q (Stone, IAEA, INDC(NDS)-0833, 2021)."], "caution": "Some of these results are doubtful; see the notes after them.", "structure": {"cell": {"a": 4.46, "c": 3.681}, "sites": [["Ca", "1a", 0, 0, 0], ["Zn", "1d", "1/3", "2/3", 0.5], ["Ga", "1f", "2/3", "1/3", 0.5]], "relaxed_in": "r²SCAN", "starting_structure": "a calculated one from the Alexandria database"}, "values": {"sites": {"Ca": {"Vzz_1e21_V_per_m2": 0.1, "asymmetry": 0.0, "isotope": "43Ca", "quadrupole_coupling_size_MHz": 0.094, "highest_NQR_line_MHz": 0.02}, "Zn": {"Vzz_1e21_V_per_m2": 9.55, "asymmetry": 0.0, "isotope": "67Zn", "quadrupole_coupling_size_MHz": 28.2, "highest_NQR_line_MHz": 8.45}, "Ga": {"Vzz_1e21_V_per_m2": 11.2, "asymmetry": 0.0, "Vzz_axis": "along c", "isotope": "69Ga", "quadrupole_coupling_size_MHz": 46.3, "highest_NQR_line_MHz": 23.1}}}, "ground_state": {"method": "r²SCAN", "program": "dft", "energy_above_hull_meV_per_atom": 23, "magnetic_order": "none"}, "notes_on_the_results": {"notes": ["By Löwdin's projections, Ga's p orbital along the axis of Vzz holds 0.80 electrons, and the two across it 1.10 each on average. These counts move charge from anions to cations, so they compare only between sites with like neighbours, and to about 0.03 electron. In our tests such counts followed large changes of a gradient, but not always those of about 10%.", "At Ca and Zn, a coarser mesh of k-points may change the gradient by up to a quarter, or by 0.04 × 10²¹ V/m² where it is small.", "The remaining notes are on the crystal's structure and ground state.", "The crystal lies 23 meV per atom above another structure of this formula, one from our own calculations in space group Imm2."]}, "run_times": {"this_property": ["r²SCAN single point with electric field gradients (3 atoms, 18,750 k-points): 19 s on 16 vCPUs (Intel Xeon).", "r²SCAN single point with electric field gradients (3 atoms, 7,128 k-points): 30 s on 4 vCPUs (Intel Xeon).", "r²SCAN single point (3 atoms, 4,050 k-points): 25 s on 4 vCPUs (Intel Xeon).", "Together these used 8.7 vCPU-minutes."]}}